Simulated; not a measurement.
{"formula": "Ag7AlF12", "space_group": "P-1", "property": "refractive index and optical absorption", "method": {"name": "r²SCAN by independent particles, moved to HSE06's gap, without excitons, local fields, phonons or spin–orbit coupling", "program": "dft", "known_error": "We have no test on magnets, and in our tests on 54 other crystals with direct gaps over 1.2 eV, it missed the refractive index measured below the gap by 3% on average."}, "notes": ["The onsets share the error of HSE06's gap. We have no test on such magnets, and in our tests on 44 magnetic insulators of 3d metals HSE06 missed the measured gap by 0.7 eV on average.", "The remaining notes are on the crystal's structure and ground state.", "r²SCAN can choose the wrong magnetic order, or give one to a crystal that really has none."], "caution": "Some of these results are doubtful; see the notes after them.", "values": {"refractive_index_at_long_wavelengths": 2.47, "electronic_permittivity": 6.37, "refractive_index_at_589_nm": 1.33, "refractive_index_at_589_nm_by_polarisation": {"at 38° from a": 1.22, "at 26° from b": 1.13, "at 17° from c": 1.66}, "birefringence_at_long_wavelengths": 1.158, "birefringence_at_589_nm": 0.524, "abbe_number": null, "onset_of_direct_absorption_at_1_per_μm_eV": 1.19, "onset_above_band_gap_eV": 0.0, "onset_of_direct_absorption_at_10_per_μm_eV": 1.21, "direct_absorption_at_589_nm_per_μm": 22, "efficiency_of_an_ideal_solar_cell_0.5_μm_thick_by_direct_absorption_percent": 33.3}, "structure": {"cell": {"a": 5.931, "b": 6.914, "c": 8.075, "alpha": 105.81, "beta": 100.43, "gamma": 114.91}, "sites": [["Ag", "1a", 0, 0, 0], ["Ag", "2i", 0.2128, 0.4939, 0.8612], ["Ag", "2i", 0.2727, 0.4972, 0.3953], ["Ag", "2i", 0.4909, 0.9732, 0.7507], ["Al", "1b", 0, 0, 0.5], ["F", "2i", 0.028, 0.7476, 0.5017], ["F", "2i", 0.1639, 0.1422, 0.7472], ["F", "2i", 0.196, 0.6566, 0.1779], ["F", "2i", 0.1985, 0.8097, 0.8923], ["F", "2i", 0.3179, 0.1313, 0.4716], ["F", "2i", 0.4012, 0.3308, 0.1473]], "relaxed_in": "r²SCAN", "starting_structure": "a calculated one from the Alexandria database"}, "ground_state": {"method": "r²SCAN", "program": "dft", "energy_above_hull_meV_per_atom": 18, "magnetic_order": "antiferromagnetic"}, "notes_on_the_results": {"notes": ["Every transition is moved up by 0.80 eV, which makes the least direct gap 1.19 eV, as in HSE06. That is also its band gap.", "The transition across r²SCAN's least direct gap is weak: its Kane energy 2|p|²/m is 0.08 eV, as a mean over polarisations. No transition at that point up to 3.0 eV higher has a mean Kane energy of 1 eV. But absorption is strong just above that gap, so the transition across the least direct gap doesn't describe the edge.", "The polarisations' onsets lie close together: their spread, from where one reaches 1 per μm to where all do, is 0.05 eV.", "Up to 8 eV, the mean ε₂, smoothed by 0.1 eV, has peaks of 16 at 1.3 eV and 1.2 at 4.8 eV.", "Light of 589 nm lies above the direct gap, so the index there is the real part of a complex one, which we haven't tested and which can change fast with the wavelength. The mean index doesn't rise from 656 nm to 486, where it is 1.51 and 1.11, so it has no Abbe number.", "The mean indices, the absorption, its onsets and the efficiency are from n and k averaged over the three principal polarisations, whose permittivities are the eigenvalues of the complex tensor. The electronic permittivity is the mean of those eigenvalues in the static limit, and so needn't be the mean index squared. At 589 nm the three polarisations have indices of 1.12, 1.24 and 1.64, and coefficients 4πk/λ of 24, 39 and 4.1 per μm. The principal polarisations aren't all linear here, so their indices differ from those of linear ones, which give the birefringence. Where the polarisations differ much, a real film or powder can be far from their mean, depending on its grains' size and orientation. Strong transitions at lower photon energies push at least one polarisation's ε₁ near or below zero there. Local fields and those transitions' lifetimes would move and weaken that resonance, so the values at this wavelength are only rough.", "Sunlight (AM1.5G) offers 40.7 mA/cm² above the band gap of 1.19 eV, of which a film 500 nm thick on a mirror, with no reflection at its front, absorbs 40.6. With only the radiative loss of a perfect absorber with that gap, a film's efficiency would be 33.3%. That is as uncertain as the absorption near the edge.", "The shift exceeds the gap that it corrects, so the strength of the absorption near the edge is uncertain. Where that absorption is strong, the index is uncertain too, even at long wavelengths. In a magnet one shift for all transitions is crude, and those within an ion's own shell, which colour many such crystals, are missing.", "The remaining notes are on the crystal's structure and ground state.", "The crystal's relaxation began in space group R-3 with 20 atoms in the primitive cell, and didn't keep that symmetry.", "Without a U, the gap in r²SCAN of a compound with moments on an open d shell can be several times too narrow."]}, "run_times": {"this_property": ["HSE06 single point with band energies (40 atoms, 18 k-points, bands at 8 k-points, spin-polarised): 83 s on 32 vCPUs (AMD EPYC).", "r²SCAN single point with independent-particle optics (40 atoms, 160 k-points, 337 bands, k·p interpolation between the k-points, spin-polarised): 6.0 min on 16 vCPUs (AMD EPYC).", "r²SCAN single point with independent-particle optics (40 atoms, 160 k-points, 1 k-point for the optics, 46 empty bands, spin-polarised): 2.5 min on 16 vCPUs (AMD EPYC).", "Together these used 3.0 vCPU-hours."]}}